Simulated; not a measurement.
{"formula": "YNiAl3", "space_group": "Pnma", "property": "plasma frequency and Fermi velocity", "method": {"name": "r²SCAN", "program": "The DFT code and BoltzTraP2 26.3.1", "known_error": "In our tests on 28 metals, its plasma frequencies missed the measured ones by 13% in the median and were mostly too high, most of all in the magnets Fe and FeSn, at 1.7 and 2.6 times the measured."}, "notes": ["BoltzTraP2 interpolated the bands from 720 irreducible k-points. The sums over the Fermi surface are at 300 K, without spin–orbit coupling. The plasma frequency is Drude's, unscreened. All electrons are taken to have one mean free path λ, which isn't calculated. Correlations that make electrons heavier are left out."], "values": {"plasma_frequency_eV": 3.63, "rms_fermi_velocity_1e5_m_per_s": 4.9, "resistivity_times_mean_free_path_1e-16_ohm_m2": 19.4, "lowest_plasma_frequency_eV": 2.28, "highest_plasma_frequency_eV": 5.09, "resistivity_times_mean_free_path_along_best_axis_1e-16_ohm_m2": 9.89, "resistivity_times_mean_free_path_along_worst_axis_1e-16_ohm_m2": 46.1}, "structure": {"cell": {"a": 8.12, "b": 4.029, "c": 10.602}, "sites": [["Y", "4c", 0.186, 0.25, 0.0082], ["Ni", "4c", 0.1068, 0.25, 0.3572], ["Al", "4c", 0.0544, 0.25, 0.5833], ["Al", "4c", 0.3565, 0.25, 0.7228], ["Al", "4c", 0.3847, 0.25, 0.2835]], "relaxed_in": "r²SCAN", "starting_structure": "a calculated one from the Materials Project"}, "ground_state": {"method": "r²SCAN", "program": "dft", "energy_above_hull_meV_per_atom": 0, "magnetic_order": "none"}, "notes_on_the_results": {"notes": ["The plasma frequency is 5.09 eV along b, 2.89 along a and 2.28 along c, with a root mean square of 3.63.", "The resistivity times λ is 9.89 × 10⁻¹⁶ Ω m² along b, 31.1 along a and 46.1 along c, with a harmonic mean of 19.4."]}, "run_times": {"this_property": ["r²SCAN single point with band energies, 7 runs (20 atoms, 120 k-points): from 13 s (bands at 46 k-points) to 60 s (bands at 320 k-points) on 16 vCPUs, summing to 3.3 min.", "BoltzTraP2, band interpolation and Boltzmann transport, 4 runs (20 atoms, 12 bands): from 2 s (46 irreducible k-points) to 4 s (720 irreducible k-points) on 4 vCPUs (AMD EPYC), summing to 11 s.", "Together these used 54 vCPU-minutes."]}}